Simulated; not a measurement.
{"formula": "GeS", "space_group": "P4/nmm", "property": "relaxed structure and formation energy", "method": {"name": "r²SCAN+rVV10", "program": "dft", "known_error": "On layered crystals in our tests, it missed measured formation enthalpies by 0.08 eV per atom and volumes by 1.9% on average. Its competing phases and elements may have used any of our builds. Put on one zero, their energies agreed within 0.13 meV per atom in nine of ten, but about one magnetic run in fifty ended in another state."}, "notes": ["A learned potential took the relaxation's first steps, and DFT finished it. No distortion of lower symmetry was looked for, except any that an order of spins or orbitals brings, so the crystal may be unstable against one.", "The hull is built from a list of measured and predicted phases of these elements, in the same method. Most of those were relaxed by a learned potential and then loosely by DFT, which in a few left the potential's cell as it was.", "The formation energy is relative to diamond Ge and orthorhombic S₈."], "caution": "Some of these results are doubtful; see the notes after them.", "structure": {"origin_choice": 2, "cell": {"a": 3.836, "c": 5.617}, "sites": [["Ge", "2c", 0.25, 0.25, 0.2139], ["S", "2c", 0.25, 0.25, 0.7858]], "relaxed_in": "r²SCAN+rVV10", "before_relaxation": {"source": "a guess, made by putting other elements into another crystal's structure, and relaxing or resizing it with learned potentials", "space_group": "P4/nmm", "origin_choice": 2, "cell": {"a": 3.877, "c": 5.729}, "sites": [["Ge", "2c", 0.25, 0.25, 0.211], ["S", "2c", 0.25, 0.25, 0.7959]]}}, "values": {"formation_energy_eV_per_atom": -0.189, "energy_above_hull_meV_per_atom": 110, "cohesive_energy_eV_per_atom": 3.76, "band_gap_eV": 0.85, "gap_is_direct": true, "least_direct_gap_eV": 0.85, "density_g_per_cm3": 4.21, "volume_Å3_per_atom": 20.67, "magnetic_order": "none", "dimensions_of_bonding": 2, "is_polar": false, "nearest_neighbours_Å": {"Ge–S": 2.4}, "neighbours": {"Ge": "5 S (1 at 2.40 and 4 at 2.71 Å) [GeS₅ square pyramid; 1 more S at 3.21 Å]", "S": "5 Ge (1 at 2.40 and 4 at 2.71 Å)"}, "shortest_distances_of_other_pairs_Å": {"Ge–Ge": 3.62}, "lowest_mixture_of_other_formulas": [{"formula": "GeS2", "space_group": "I-42d", "share_of_atoms": 0.75, "formation_energy_eV_per_atom": -0.399, "structure_is_from": "the Materials Project"}, {"formula": "Ge", "share_of_atoms": 0.25}], "energy_above_that_mixture_meV_per_atom": 110}, "measured": ["Measured on GeS (B16, Pnma): band gap 1.77 eV.", "Measured on GeS (Pnma): band gap 1.59 eV (single crystal, room-temperature absorption).", "Measured on GeS (Pnma): band gap 1.65 eV.", "Measured on GeS (Pnma): cohesive energy 715 kJ/mol (heats of formation).", "Measured on GeS (amorphous): density 3.31 g/cm³ (red-brown form, specific gravity).", "Measured on GeS (amorphous): density 3.31 g/cm³ (freshly precipitated powder).", "Measured on GeS (orthorhombic, Pnma): formation enthalpy -69 kJ/mol.", "Measured on GeS (Pnma): formation enthalpy -69 kJ/mol (298 K).", "Measured on GeS (orthorhombic, Pnma): formation enthalpy -69 kJ/mol, or -0.358 eV/atom.", "Measured on GeS (Pnma): smallest direct gap 1.6 eV (single crystal, room-temperature absorption).", "Measured on GeS (Pnma): smallest direct gap 1.7 eV (single crystal, 20 K, photoreflectance).", "Measured on GeS (Pnma): volume 20.48 Å³/atom (diffraction).", "Measured on GeS (Pnma): volume 20.54 Å³/atom (diffraction)."], "notes_on_the_results": {"notes": ["Through its 5 S, Ge shares edges with 8 Ge, and corners with 4 Ge (Ge–S–Ge 180°).", "The strongest bonds, judged by their lengths, form layers, and the shortest contact between those is Ge–S at 3.21 Å.", "Another structure of this formula, a measured one (COD 2107064) in space group Pnma, lies 90 meV per atom below the crystal. That structure has a formation energy of −0.280 eV per atom and 21.1 Å³ per atom, and is listed with 8 atoms in its primitive cell. On its own mesh of k-points, that structure's gap is 1.3 eV in r²SCAN+rVV10.", "The relaxed crystal is itself among the listed phases, one built by analogy with a form of PbS.", "No moments survive from a start with parallel spins.", "The band gap is direct, at a point near k = (0.42, 0, 0.49). Here k is in the reciprocal axes of the conventional cell.", "At its size, the gap in r²SCAN+rVV10 is typically 20 to 40% too narrow, by our tests, and can be under half the real one."]}, "run_times": {"relaxation_and_ground_state": ["The learned potential PET-MAD, first guess at the structure, which DFT may not use (4 atoms): 9 s on 4 vCPUs (AMD EPYC).", "r²SCAN+rVV10 single point (4 atoms, 100 k-points, spin-polarised): 4 s on 4 vCPUs (AMD EPYC).", "r²SCAN+rVV10 relaxation, 3 runs (4 atoms): from 4 s (100 k-points, 7 steps) to 9 s (490 k-points, 7 steps) on 4 vCPUs (AMD EPYC), summing to 21 s.", "r²SCAN+rVV10 single point with band energies, 4 runs (4 atoms, 256 k-points): from 3 s (bands at 23 k-points) to 5 s (bands at 43 k-points) on 4 vCPUs (AMD EPYC), summing to 16 s.", "Together these used 3.3 vCPU-minutes."]}}